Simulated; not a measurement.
{"formula": "CrHf3S8", "space_group": "R-3m", "property": "relaxed structure and formation energy", "method": {"name": "r²SCAN+rVV10", "program": "dft", "known_error": "On layered crystals in our tests, it missed measured formation enthalpies by 0.08 eV per atom and volumes by 1.9% on average. Its competing phases and elements may have used any of our builds. Put on one zero, their energies agreed within 0.13 meV per atom in nine of ten, but about one magnetic run in fifty ended in another state."}, "notes": ["A learned potential took the relaxation's first steps, and DFT finished it. No distortion of lower symmetry was looked for, except any that an order of spins or orbitals brings, so the crystal may be unstable against one.", "The values with spin–orbit coupling rest on a further run, with no atom moved and the spins started along c. All the others leave it out.", "The hull is built from a list of measured and predicted phases of these elements, in the same method. Most of those were relaxed by a learned potential and then loosely by DFT, which in a few left the potential's cell as it was.", "In our tests the cohesive energies of 22 transition metals missed by 0.4 eV per atom on average, and a compound carries its elements' errors in proportion.", "The states at the Fermi level are averaged over about 0.1 eV.", "A label such as S1 counts that element's sites, in the structure's order.", "Our list of phases has no other structure of this formula, so none was compared.", "Without a U, r²SCAN+rVV10 can turn an insulating sulfide or selenide with moments into a metal, as r²SCAN did GaV₄S₈ in our tests, though most such metals had no gap in HSE06 either.", "r²SCAN+rVV10 can give a metal moments that are too large, or that the real one lacks, and can choose the wrong order."], "caution": "Some of these results are doubtful; see the notes after them.", "values": {"formation_energy_eV_per_atom": -1.49, "energy_above_hull_meV_per_atom": 92, "cohesive_energy_eV_per_atom": 5.52, "band_gap_eV": 0.0, "states_at_fermi_level_per_eV_per_atom": 0.5, "unenhanced_sommerfeld_coefficient_mJ_per_K2_per_mol_of_atoms": 1.19, "density_g_per_cm3": 5.41, "volume_Å3_per_atom": 21.57, "magnetic_order": "antiferromagnetic", "kind_of_order_is_decided_in_this_method": false, "net_moment_μB_per_formula_unit": 0.0, "formation_energy_with_spin_orbit_eV_per_atom": -1.489, "band_gap_with_spin_orbit_eV": 0.0, "states_at_fermi_level_with_spin_orbit_per_eV_per_atom": 0.48, "dimensions_of_bonding": 2, "is_polar": false, "nearest_neighbours_Å": {"Cr–S": 2.43, "Hf–S": 2.53}, "neighbours": {"Cr": "6 S at 2.43 Å [CrS₆ octahedron]", "Hf": "6 S at 2.53 Å [HfS₆ octahedron, angles 86 to 94°]", "S1": "3 Hf at 2.53 Å", "S2": "1 Cr at 2.43 Å and 2 Hf at 2.53 Å"}, "shortest_distances_of_other_pairs_Å": {"Cr–Hf": 3.57, "Hf–Hf": 3.57}, "lowest_mixture_of_other_formulas": [{"formula": "HfS2", "space_group": "P-3m1", "share_of_atoms": 0.625, "formation_energy_eV_per_atom": -1.806, "structure_is_from": "the Materials Project"}, {"formula": "Cr2S3", "space_group": "R-3", "share_of_atoms": 0.208, "formation_energy_eV_per_atom": -1.059, "structure_is_from": "the Materials Project"}, {"formula": "HfS3", "space_group": "P2_1/m", "share_of_atoms": 0.167, "formation_energy_eV_per_atom": -1.393, "structure_is_from": "the Materials Project"}], "energy_above_that_mixture_meV_per_atom": 92}, "structure": {"cell": {"a": 7.136, "c": 17.612}, "sites": [["Cr", "3a", 0, 0, 0], ["Hf", "9e", 0.5, 0, 0], ["S", "6c", 0, 0, 0.25], ["S", "18h", 0.1605, 0.8395, 0.08]], "relaxed_in": "r²SCAN+rVV10", "before_relaxation": {"source": "a calculated one from the Alexandria database", "space_group": "R-3m", "cell": {"a": 7.101, "c": 20.415}, "sites": [["Cr", "3a", 0, 0, 0], ["Hf", "9e", 0.5, 0, 0], ["S", "6c", 0, 0, 0.26], ["S", "18h", 0.1591, 0.8409, 0.0701]]}}, "notes_on_the_results": {"notes": ["Through its 6 S, Cr shares edges with 6 Hf. Through its 6 S, Hf shares edges with 2 Cr and 4 Hf.", "The strongest bonds, judged by their lengths, form layers, and the shortest contact between those is S–S at 3.59 Å.", "The formation energy is relative to antiferromagnetic bcc Cr, hcp Hf and orthorhombic S₈.", "The magnetic order is undecided, since the lowest states are too close to rank with confidence.", "Its Fermi level lies about 0.3 eV below a gap of about 1.3 eV, with 2 holes between them for every 24 atoms."]}, "run_times": {"relaxation_and_ground_state": ["The learned potential PET-OMat, first guess at the structure, which DFT may not use (12 atoms): 10 s on 4 vCPUs (Intel Xeon).", "r²SCAN+rVV10 single point, 3 runs (12 atoms): from 12 s (50 k-points, spin-polarised) to 21 s (4×4×4 k-mesh, spin-polarised, light settings) on 4 vCPUs (AMD EPYC), summing to 46 s.", "r²SCAN+rVV10 single point, 16 runs (spin-polarised, light settings): from 6 s (12 atoms, 4×4×4 k-mesh) to 58 s (48 atoms, 64 k-points) on 16 vCPUs (AMD EPYC), summing to 4.3 min.", "r²SCAN+rVV10 relaxation, 9 runs (spin-polarised): from 12 s (12 atoms, 196 k-points, 5 steps) to 58 s (24 atoms, 192 k-points, 3 steps) on 16 vCPUs, summing to 3.9 min.", "r²SCAN+rVV10 single point with band energies (24 atoms, 196 k-points, bands at 68 k-points, spin-polarised): 53 s on 16 vCPUs (AMD EPYC).", "r²SCAN+rVV10 single point with density of states (24 atoms, 32 k-points, 256-point k-mesh for the density of states, spin-polarised): 23 s on 16 vCPUs (AMD EPYC).", "r²SCAN+rVV10+SOC single point with density of states (24 atoms, 32 k-points, 256-point k-mesh for the density of states): 54 s on 16 vCPUs (AMD EPYC).", "Together these used 2.8 vCPU-hours."]}}